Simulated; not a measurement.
{"fragment": "NH3", "formula": "H3N", "face": "γ-TiAl(110)", "about": "Part of a network of reactions for the thermal atomic layer deposition of TiAl on itself. The slab was cut from the crystal at rev-vdW-DF2's lattice (a = 2.808, c = 4.064 Å), and is 8.4 Å thick, with its lowest 57% of atoms held and Al outermost. Its indices are those of the usual four-atom cell, whose a is √2 times that one. In rev-vdW-DF2 it had the lowest surface energy, by only 1 to 3%, of 8 endings of 5 low-index faces that aren't polar, each in its smallest cell, at chemical potentials midway between those of the film's equilibria with its two neighbouring solids. In rev-vdW-DF2's tests of this slab with Cl, CO and an adatom, a finer k-mesh than the energies' moved an energy of adsorption by up to 0.02 eV (1.3%), a wider cell (where the site was the same) by 0.02 eV (1.4%), and more held layers by 0.09 eV (6.0%), where the percentages are of those energies' mean size. The film is taken to be this form of the crystal, though it may grow in another, or be amorphous. The clean slab has no moment in rev-vdW-DF2, but r²SCAN+rVV10 has a magnetic state that is 5 meV an atom lower, which isn't used.", "method": "Plane-wave PAW DFT. rev-vdW-DF2 made the structures and vibrations, from starts that learned potentials proposed, and r²SCAN+rVV10, optB88-vdW and RPBE are single points on those structures. optB88-vdW is close kin to rev-vdW-DF2, so their agreement shows little, and RPBE has no dispersion, so it binds large fragments too weakly. A star marks what is adsorbed. Each fragment is alone in its cell on a clean face, where a film that grows is crowded and rough. Energies are electronic, with no zero-point energy unless they say so. The slab is Al48Ti36, with its lowest 48 atoms held, in a cell of 1.37 nm² by 25 Å, with a dipole correction. Its k-mesh is 2×2 shifted for structures and 3×3 for energies, which are extrapolated from a Gaussian smearing of 0.2 eV. Each energy had a search for lower electronic states. rev-vdW-DF2's also tested for a magnet, and the other methods have spin only where it found one. Free molecules and solids were relaxed in rev-vdW-DF2 too, in cells and meshes of their own, and each method has one cutoff for them and the slab. Atoms count as bonded within 1.22 times the sum of their covalent radii plus 0.1 Å, and hollows of different stacking aren't told apart. Wavenumbers are with the slab held still, so by the reduced mass the stretch of a bond to one of its atoms is too low, by up to about half where that atom is much the lighter.", "search": "The learned potential PET-MAD relaxed 32 starts, which were made by docking it at random sites. It then tried 16 changes to the lowest. Another learned potential relaxed 96 more starts. DFT relaxed 2 of the proposed structures.", "known_errors": ["Against 9 binding energies of H, O and small molecules on Ru, Rh and Ir, derived from measurements, the mean absolute error was 0.33 eV (29% of the mean size) in rev-vdW-DF2, 0.49 (43%) in r²SCAN+rVV10, 0.33 (29%) in optB88-vdW and 0.29 (25%) in RPBE. In rev-vdW-DF2, all of them were too strong. RPBE's error is mostly that of NH₃ and two alkanes, which it binds too weakly or not at all. In rev-vdW-DF2, 7 differences between them of over 0.2 eV (0.61 on average) were 25% off, and 100% had the right sign. So rev-vdW-DF2 missed our pass mark (0.2 eV and 25%, with differences under 50% off and 85% right in sign). Trends between faces are barely tested. No measured case had a halogen, a precursor or a large ligand, or was on Mo or a compound.", "A random 75 early fragments were searched again, about three times as hard and from another seed. In rev-vdW-DF2 that found a state over 0.1 eV lower (3% of a mean formation energy) in 6 of them, by at most 0.8 eV. The larger ones among them had had about 50 to 65 starts on PET-MAD, where later ones have 112."], "adsorption_energy_eV": {"reaction": "NH3(g) → NH3*", "rev-vdW-DF2": -0.88, "r²SCAN+rVV10": -0.99, "optB88-vdW": -0.88, "RPBE": -0.58, "range": "0.41 eV, 49% of their mean size (0.11 eV without RPBE)", "signs": "agree"}, "desorption": {"about": "Whole, by detailed balance with an ideal gas, assuming that every collision sticks with no barrier, on 15 sites a nm². It may react sooner. The adsorbate's atoms vibrate harmonically on a rigid slab, with imaginary modes and those under 50 cm⁻¹ raised to that, which understates the entropy of what is loosely bound.", "°C": [200, 300, 400], "rev-vdW-DF2_zero_point_change_on_adsorbing_eV": 0.1, "free_energy_of_adsorption_at_10_Pa_eV": {"rev-vdW-DF2": [0.22, 0.43, 0.64], "r²SCAN+rVV10": [0.11, 0.32, 0.53], "optB88-vdW": [0.22, 0.43, 0.64], "RPBE": [0.52, 0.73, 0.94]}, "log10_rate_constant_per_s": {"rev-vdW-DF2": [6.7, 8.1, 9.0], "r²SCAN+rVV10": [5.5, 7.1, 8.2], "optB88-vdW": [6.6, 8.0, 9.0], "RPBE": [9.8, 10.7, 11.2], "range": [4.3, 3.6, 3.0], "range_without_RPBE": [1.2, 1.0, 0.8]}}, "in_rev-vdW-DF2": {"bonded": "N to 1 Al", "bonds_to_the_slab_Å": {"N1–Al(s)": [2.09]}, "own_bonds_Å": {"N1–H2": 1.03, "N1–H3": 1.03, "N1–H4": 1.03}, "bader_charge_e": -0.06, "bader_charges_e": {"N1": -1.21, "H2": 0.39, "H3": 0.39, "H4": 0.38}, "work_function_eV": {"clean": 4.29, "with_it": 3.58}, "largest_move_of_a_slab_atom_Å": 0.13, "wavenumbers_cm-1": "54 76 111 297 573 575 1188 1581 1583 3294 3415 3420", "structure_Å": "N1 0.00 0.00 2.22; H2 -0.85 0.47 2.56; H3 0.81 0.53 2.55; H4 0.04 -0.94 2.64; Al(s) 0.00 -0.06 0.13"}, "run_times": ["a search for a fragment's poses with the learned potential PET-MAD (88 atoms): 89 s on 16 vCPUs (AMD EPYC).", "relaxations with a learned potential, and not DFT (88 atoms): 9 s on one shared H100.", "rev-vdW-DF2 relaxation of a slab, 3 runs (84 to 88 atoms): 24 to 705 s each on 16 vCPUs (AMD EPYC, Intel Xeon).", "rev-vdW-DF2 single point on a slab, with a search for lower electronic states, 3 runs (84 to 88 atoms): 22 to 260 s each on 16 vCPUs (AMD EPYC).", "r²SCAN+rVV10 single point on a slab, with a search for lower electronic states, 2 runs (84 to 88 atoms): 85 to 141 s each on 16 vCPUs (AMD EPYC).", "optB88-vdW single point on a slab, with a search for lower electronic states, 2 runs (84 to 88 atoms): 35 to 84 s each on 16 vCPUs (AMD EPYC, Intel Xeon).", "RPBE single point on a slab, with a search for lower electronic states, 2 runs (84 to 88 atoms): 26 to 57 s each on 16 vCPUs (AMD EPYC).", "rev-vdW-DF2 force constants of an adsorbate by finite differences in the DFT code (88 atoms): 336 s on 16 vCPUs (AMD EPYC)."]}